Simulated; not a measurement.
{"formula": "YBi2O4Br", "space_group": "P4/mmm", "property": "electric field gradients and quadrupole couplings", "method": {"name": "r²SCAN", "program": "dft", "known_error": "In our tests on 74 crystals, 83 quadrupole couplings of various elements lay typically 10% from the measured ones, and within 25% four times in five, though small ones can be far off."}, "notes": ["The gradients are for atoms at rest. Vzz is the tensor's principal value of largest size. A coupling is the size of eQVzz/h, for the isotope's tabulated quadrupole moment Q (Stone, IAEA, INDC(NDS)-0833, 2021, and for Bi arXiv:2503.19488). The gradients are calculated with harder PAW data than usual, which can change the gradients at elements other than Bi by about a tenth.", "Spin–orbit coupling is left out, which can move the gradients at and beside Bi. In our tests it moved some heavy elements' by next to nothing, and Bi's in Bi₂Se₃ by over half.", "The remaining notes are on the crystal's structure and ground state.", "The gap in r²SCAN is typically 20 to 30% too narrow, by our tests.", "With spin–orbit coupling a gap in r²SCAN is usually too narrow, so it needn't be nearer the real one than the gap without."], "caution": "Some of these results are doubtful; see the notes after them.", "structure": {"cell": {"a": 3.879, "c": 9.26}, "sites": [["Y", "1a", 0, 0, 0], ["Bi", "2h", 0.5, 0.5, 0.2679], ["O", "4i", 0, 0.5, 0.1488], ["Br", "1b", 0, 0, 0.5]], "relaxed_in": "r²SCAN", "starting_structure": "a measured one from the Crystallography Open Database"}, "values": {"sites": {"Y": {"Vzz_1e21_V_per_m2": -2.01, "asymmetry": 0.0}, "Bi": {"Vzz_1e21_V_per_m2": -23.3, "asymmetry": 0.0, "Vzz_axis": "along c", "isotope": "209Bi", "quadrupole_coupling_size_MHz": 238, "highest_NQR_line_MHz": 39.7}, "O": {"Vzz_1e21_V_per_m2": 6.49, "asymmetry": 0.9, "isotope": "17O", "quadrupole_coupling_size_MHz": 4.02, "highest_NQR_line_MHz": 1.08}, "Br": {"Vzz_1e21_V_per_m2": 4.06, "asymmetry": 0.0, "isotope": "79Br", "quadrupole_coupling_size_MHz": 30.3, "highest_NQR_line_MHz": 15.2}}}, "ground_state": {"method": "r²SCAN", "program": "dft", "energy_above_hull_meV_per_atom": 0, "magnetic_order": "none"}, "notes_on_the_results": {"notes": ["By Löwdin's projections, Bi's p orbital along the axis of Vzz holds 0.67 electrons, and the two across it 0.54 each on average. These counts move charge from anions to cations, so they compare only between sites with like neighbours, and to about 0.03 electron. In our tests an imbalance of under 0.2 electron followed the gradient poorly.", "Where the asymmetry is near 1, Vzz's sign and axis say little."]}, "run_times": {"this_property": ["r²SCAN single point with electric field gradients (8 atoms, 256 k-points, 800 eV cutoff): 8 s on 4 vCPUs (AMD EPYC).", "r²SCAN single point (8 atoms, 256 k-points): 5 s on 4 vCPUs (AMD EPYC).", "Together these used 52 vCPU-seconds."]}}